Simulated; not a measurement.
{"series": "Responses to fields and strains: Wurtzites with 12 Mg on cation sites, in a cell of 48 formula units, stress-free", "what_changes": "the host", "about": "These values are gathered from the members' own records, and the series may have further members that aren't given here. A pair of members is compared in the methods that have both. The methods disagree on it if two put it in opposite orders, each by more than any stated margin, and it's otherwise too close to tell if one is within that margin. Signs are counted likewise. A percentage is null where the mean size is within the margin. Agreement between methods doesn't show that they're right.", "quantities": [{"quantity": "the wurtzite phase's static permittivity along c", "methods_and_checks": [{"for": ["ZnO"], "about": "DFT, for one domain at 0 K, from structures that the learned potential PET-MAD proposed. Each functional has its own relaxations. Against measurements, the static permittivity of stress-free cells in r²SCAN+rVV10 had errors of +12 to +18% (2 values) in ZnO and its alloys."}, {"for": ["BeO", "ZnS"], "about": "DFT, for one domain at 0 K, from structures that the learned potential PET-MAD proposed. Each functional has its own relaxations. This quantity wasn't checked against measurements in BeO or ZnS."}], "members": [{"member": "ZnO", "r²SCAN+rVV10": 8.5, "r²SCAN": 8.61, "PBEsol": 9.39, "LDA": 8.81, "HSE06": 8.29}, {"member": "BeO", "r²SCAN+rVV10": 9.39, "r²SCAN": 9.66, "PBEsol": 9.46, "LDA": 8.86, "HSE06": 9.6}, {"member": "ZnS", "r²SCAN+rVV10": 8.15, "r²SCAN": 8.25, "PBEsol": 8.72, "LDA": 8.53, "HSE06": 8.16}], "agreement": {"margin": 0.05, "all methods": {"on_each_member's_sign": {"agree": 3, "disagree": 0}, "on_each_pair's_order": {"agree": 2, "disagree": 0, "too_close_to_tell": 1}}, "r²SCAN against r²SCAN+rVV10": {"on_each_member's_sign": {"agree": 3, "disagree": 0}, "on_each_pair's_order": {"agree": 3, "disagree": 0}, "mean_difference": 0.16, "mean_absolute_difference_as_percent_of_the_mean_size": 1.8, "mean_absolute_difference_in_changes_between_members_as_percent_of_their_mean_size": 13.7}, "PBEsol against r²SCAN+rVV10": {"on_each_member's_sign": {"agree": 3, "disagree": 0}, "on_each_pair's_order": {"agree": 3, "disagree": 0}, "mean_difference": 0.51, "mean_absolute_difference_as_percent_of_the_mean_size": 5.9, "mean_absolute_difference_in_changes_between_members_as_percent_of_their_mean_size": 66.1}, "LDA against r²SCAN+rVV10": {"on_each_member's_sign": {"agree": 3, "disagree": 0}, "on_each_pair's_order": {"agree": 2, "disagree": 0, "too_close_to_tell": 1}, "mean_difference": 0.0533, "mean_absolute_difference_as_percent_of_the_mean_size": 4.7, "mean_absolute_difference_in_changes_between_members_as_percent_of_their_mean_size": 73.4}, "HSE06 against r²SCAN+rVV10": {"on_each_member's_sign": {"agree": 3, "disagree": 0}, "on_each_pair's_order": {"agree": 3, "disagree": 0}, "mean_difference": 0.00333, "mean_absolute_difference_as_percent_of_the_mean_size": 1.7, "mean_absolute_difference_in_changes_between_members_as_percent_of_their_mean_size": 33.9}}}, {"quantity": "the wurtzite phase's e33, in C/m²", "methods_and_checks": [{"for": ["ZnO"], "about": "DFT, for one domain at 0 K, from structures that the learned potential PET-MAD proposed. Each functional has its own relaxations. Against measurements, the constants e of stress-free cells in r²SCAN+rVV10 had errors of +9 to +43% (3 values) in ZnO and its alloys."}, {"for": ["BeO", "ZnS"], "about": "DFT, for one domain at 0 K, from structures that the learned potential PET-MAD proposed. Each functional has its own relaxations. This quantity wasn't checked against measurements in BeO or ZnS."}], "members": [{"member": "ZnO", "r²SCAN+rVV10": 1.41, "r²SCAN": 1.35, "PBEsol": 1.34, "LDA": 1.4, "HSE06": 1.27}, {"member": "BeO", "r²SCAN+rVV10": 1.33, "r²SCAN": 1.28, "PBEsol": 1.32, "LDA": 1.43, "HSE06": 1.24}, {"member": "ZnS", "r²SCAN+rVV10": 0.34, "r²SCAN": 0.29, "PBEsol": 0.32, "LDA": 0.34, "HSE06": 0.28}], "agreement": {"margin": 0.015, "all methods": {"on_each_member's_sign": {"agree": 3, "disagree": 0}, "on_each_pair's_order": {"agree": 2, "disagree": 1}}, "r²SCAN against r²SCAN+rVV10": {"on_each_member's_sign": {"agree": 3, "disagree": 0}, "on_each_pair's_order": {"agree": 3, "disagree": 0}, "mean_difference": -0.0533, "mean_absolute_difference_as_percent_of_the_mean_size": 5.2, "mean_absolute_difference_in_changes_between_members_as_percent_of_their_mean_size": 0.9}, "PBEsol against r²SCAN+rVV10": {"on_each_member's_sign": {"agree": 3, "disagree": 0}, "on_each_pair's_order": {"agree": 3, "disagree": 0}, "mean_difference": -0.0333, "mean_absolute_difference_as_percent_of_the_mean_size": 3.2, "mean_absolute_difference_in_changes_between_members_as_percent_of_their_mean_size": 5.6}, "LDA against r²SCAN+rVV10": {"on_each_member's_sign": {"agree": 3, "disagree": 0}, "on_each_pair's_order": {"agree": 2, "disagree": 1}, "mean_difference": 0.03, "mean_absolute_difference_as_percent_of_the_mean_size": 3.6, "mean_absolute_difference_in_changes_between_members_as_percent_of_their_mean_size": 10.3}, "HSE06 against r²SCAN+rVV10": {"on_each_member's_sign": {"agree": 3, "disagree": 0}, "on_each_pair's_order": {"agree": 3, "disagree": 0}, "mean_difference": -0.0967, "mean_absolute_difference_as_percent_of_the_mean_size": 9.4, "mean_absolute_difference_in_changes_between_members_as_percent_of_their_mean_size": 7.5}}}, {"quantity": "the wurtzite phase's d33 with its plane clamped, in pm/V", "methods_and_checks": [{"for": ["ZnO"], "about": "DFT, for one domain at 0 K, from structures that the learned potential PET-MAD proposed. Each functional has its own relaxations. Against measurements, the constants d of stress-free cells in r²SCAN+rVV10 had errors of +71 to +122% (2 values) in ZnO and its alloys."}, {"for": ["BeO", "ZnS"], "about": "DFT, for one domain at 0 K, from structures that the learned potential PET-MAD proposed. Each functional has its own relaxations. This quantity wasn't checked against measurements in BeO or ZnS."}], "members": [{"member": "ZnO", "r²SCAN+rVV10": 6.9, "r²SCAN": 6.63, "PBEsol": 6.79, "LDA": 6.53, "HSE06": 6.24}, {"member": "BeO", "r²SCAN+rVV10": 4.25, "r²SCAN": 4.12, "PBEsol": 4.42, "LDA": 4.51, "HSE06": 3.95}, {"member": "ZnS", "r²SCAN+rVV10": 2.51, "r²SCAN": 2.22, "PBEsol": 2.49, "LDA": 2.47, "HSE06": 2.26}], "agreement": {"margin": 0.05, "all methods": {"on_each_member's_sign": {"agree": 3, "disagree": 0}, "on_each_pair's_order": {"agree": 3, "disagree": 0}}, "r²SCAN against r²SCAN+rVV10": {"on_each_member's_sign": {"agree": 3, "disagree": 0}, "on_each_pair's_order": {"agree": 3, "disagree": 0}, "mean_difference": -0.23, "mean_absolute_difference_as_percent_of_the_mean_size": 5.1, "mean_absolute_difference_in_changes_between_members_as_percent_of_their_mean_size": 3.6}, "PBEsol against r²SCAN+rVV10": {"on_each_member's_sign": {"agree": 3, "disagree": 0}, "on_each_pair's_order": {"agree": 3, "disagree": 0}, "mean_difference": 0.0133, "mean_absolute_difference_as_percent_of_the_mean_size": 2.2, "mean_absolute_difference_in_changes_between_members_as_percent_of_their_mean_size": 6.4}, "LDA against r²SCAN+rVV10": {"on_each_member's_sign": {"agree": 3, "disagree": 0}, "on_each_pair's_order": {"agree": 3, "disagree": 0}, "mean_difference": -0.05, "mean_absolute_difference_as_percent_of_the_mean_size": 4.9, "mean_absolute_difference_in_changes_between_members_as_percent_of_their_mean_size": 14.4}, "HSE06 against r²SCAN+rVV10": {"on_each_member's_sign": {"agree": 3, "disagree": 0}, "on_each_pair's_order": {"agree": 3, "disagree": 0}, "mean_difference": -0.403, "mean_absolute_difference_as_percent_of_the_mean_size": 8.9, "mean_absolute_difference_in_changes_between_members_as_percent_of_their_mean_size": 9.3}}}, {"quantity": "the wurtzite phase's thickness coupling kt², in %", "methods_and_checks": [{"for": ["ZnO"], "about": "DFT, for one domain at 0 K, from structures that the learned potential PET-MAD proposed. Each functional has its own relaxations. This quantity wasn't checked against measurements in ZnO."}, {"for": ["BeO", "ZnS"], "about": "DFT, for one domain at 0 K, from structures that the learned potential PET-MAD proposed. Each functional has its own relaxations. This quantity wasn't checked against measurements in BeO or ZnS."}], "members": [{"member": "ZnO", "r²SCAN+rVV10": 11.4, "r²SCAN": 10.5, "PBEsol": 9.9, "LDA": 10.5, "HSE06": 9.7}, {"member": "BeO", "r²SCAN+rVV10": 6.4, "r²SCAN": 5.8, "PBEsol": 6.5, "LDA": 7.6, "HSE06": 5.5}, {"member": "ZnS", "r²SCAN+rVV10": 1.2, "r²SCAN": 0.9, "PBEsol": 1.0, "LDA": 1.1, "HSE06": 0.9}], "agreement": {"margin": 0.15, "all methods": {"on_each_member's_sign": {"agree": 3, "disagree": 0}, "on_each_pair's_order": {"agree": 3, "disagree": 0}}, "r²SCAN against r²SCAN+rVV10": {"on_each_member's_sign": {"agree": 3, "disagree": 0}, "on_each_pair's_order": {"agree": 3, "disagree": 0}, "mean_difference": -0.6, "mean_absolute_difference_as_percent_of_the_mean_size": 9.5, "mean_absolute_difference_in_changes_between_members_as_percent_of_their_mean_size": 5.9}, "PBEsol against r²SCAN+rVV10": {"on_each_member's_sign": {"agree": 3, "disagree": 0}, "on_each_pair's_order": {"agree": 3, "disagree": 0}, "mean_difference": -0.533, "mean_absolute_difference_as_percent_of_the_mean_size": 9.5, "mean_absolute_difference_in_changes_between_members_as_percent_of_their_mean_size": 15.7}, "LDA against r²SCAN+rVV10": {"on_each_member's_sign": {"agree": 3, "disagree": 0}, "on_each_pair's_order": {"agree": 3, "disagree": 0}, "mean_difference": 0.0667, "mean_absolute_difference_as_percent_of_the_mean_size": 11.6, "mean_absolute_difference_in_changes_between_members_as_percent_of_their_mean_size": 20.6}, "HSE06 against r²SCAN+rVV10": {"on_each_member's_sign": {"agree": 3, "disagree": 0}, "on_each_pair's_order": {"agree": 3, "disagree": 0}, "mean_difference": -0.967, "mean_absolute_difference_as_percent_of_the_mean_size": 15.3, "mean_absolute_difference_in_changes_between_members_as_percent_of_their_mean_size": 13.7}}}, {"quantity": "the wurtzite phase's C33, in GPa", "methods_and_checks": [{"for": ["ZnO"], "about": "DFT, for one domain at 0 K, from structures that the learned potential PET-MAD proposed. Each functional has its own relaxations. Against measurements, the stiffness of stress-free cells in r²SCAN+rVV10 had errors of −19 to +14% (5 values) in ZnO and its alloys."}, {"for": ["BeO", "ZnS"], "about": "DFT, for one domain at 0 K, from structures that the learned potential PET-MAD proposed. Each functional has its own relaxations. This quantity wasn't checked against measurements in BeO or ZnS."}], "members": [{"member": "ZnO", "r²SCAN+rVV10": 204.0, "r²SCAN": 203.0, "PBEsol": 197.0, "LDA": 215.0, "HSE06": 204.0}, {"member": "BeO", "r²SCAN+rVV10": 314.0, "r²SCAN": 312.0, "PBEsol": 299.0, "LDA": 317.0, "HSE06": 315.0}, {"member": "ZnS", "r²SCAN+rVV10": 134.0, "r²SCAN": 131.0, "PBEsol": 127.0, "LDA": 138.0, "HSE06": 126.0}], "agreement": {"margin": 1.5, "all methods": {"on_each_member's_sign": {"agree": 3, "disagree": 0}, "on_each_pair's_order": {"agree": 3, "disagree": 0}}, "r²SCAN against r²SCAN+rVV10": {"on_each_member's_sign": {"agree": 3, "disagree": 0}, "on_each_pair's_order": {"agree": 3, "disagree": 0}, "mean_difference": -2.0, "mean_absolute_difference_as_percent_of_the_mean_size": 0.9, "mean_absolute_difference_in_changes_between_members_as_percent_of_their_mean_size": 1.1}, "PBEsol against r²SCAN+rVV10": {"on_each_member's_sign": {"agree": 3, "disagree": 0}, "on_each_pair's_order": {"agree": 3, "disagree": 0}, "mean_difference": -9.67, "mean_absolute_difference_as_percent_of_the_mean_size": 4.4, "mean_absolute_difference_in_changes_between_members_as_percent_of_their_mean_size": 4.4}, "LDA against r²SCAN+rVV10": {"on_each_member's_sign": {"agree": 3, "disagree": 0}, "on_each_pair's_order": {"agree": 3, "disagree": 0}, "mean_difference": 6.0, "mean_absolute_difference_as_percent_of_the_mean_size": 2.8, "mean_absolute_difference_in_changes_between_members_as_percent_of_their_mean_size": 4.4}, "HSE06 against r²SCAN+rVV10": {"on_each_member's_sign": {"agree": 3, "disagree": 0}, "on_each_pair's_order": {"agree": 3, "disagree": 0}, "mean_difference": -2.33, "mean_absolute_difference_as_percent_of_the_mean_size": 1.4, "mean_absolute_difference_in_changes_between_members_as_percent_of_their_mean_size": 5.0}}}]}